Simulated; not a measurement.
{"material": "MoB on β-Ga₂O₃(100)", "family": "contacts to zinc oxide and gallium oxide", "design": {"semiconductor": "beta-Ga2O3", "face": "(100)", "contact": "MoB"}, "name": "MoB on β-Ga₂O₃(100)", "semiconductor": "beta-Ga2O3", "semiconductor_face": "(100)", "contact": "MoB", "contact_structure": "relaxed from COD 9008953", "contact_space_group": "I4_1/amd", "spin": "none, so any magnetic order is left out", "terminating_element": null, "segregated_element": null, "method": "Periodic cells of alternating semiconductor and contact, each with two interfaces and its own orientation of the contact, which takes the strain. The learned potential PET-MAD chose each cell's endings and arrangement. The DFT code then relaxed all but the semiconductor's middle in r²SCAN (PAW, 480 eV). A barrier joins r²SCAN's Fermi level to the bulk's HSE06 band edges through the electrostatic potential in that middle. It and the interface energy are means of the cell's two interfaces. The interface energy is against the bulk semiconductor and the strained contact, whose strain energy is the learned potential's, at the chemical potentials given, which are in the middle of any range that is left free, and against the pure element for any added atoms. That with no reservoir has each cell at the potentials that favour it least, of those that the two crystals allow. A relaxation has settled once its forces are under 0.12 eV/Å and the next step promises under 0.03 eV, or once they are under 0.35 eV/Å and two steps have gained under 0.03 eV.", "check_against_measurements": {"summary": "This method failed its comparison with measurements on such contacts. Against published electron barriers of 28 contacts on ZnO and β-Ga₂O₃, it was 0.57 eV off (root mean square), and 0.28 eV too low on average. The difference between two contacts was 0.75 eV off, which is worse than the 0.25 eV of predicting none, as it makes barriers vary with the metal far more than measured ones do. Compounds and interface energies are unchecked. That comparison came before the search was made to favour stoichiometric faces, and a rerun of most of its cases was still worse than predicting none. The calculated gaps of ZnO and β-Ga₂O₃ are only 2.50 and 4.19 eV, against a measured 3.35 (as quoted in Allen's thesis, University of Canterbury, 2008) and 4.88 (as quoted by Mock et al., Physical Review B 96, 245205, 2017), so hole barriers are probably too low. So these values are this method's, and aren't known to be a real contact's.", "properties": {}}, "notes": ["with one cell, the barrier is that of the arrangement found, and another search could give a different one", "every interface is clean and at 0 K; the search lets the outer 3 to 4 Å of each crystal mix, which for a reactive metal can take up most or all of the contact, as that may be only 11 Å thick", "the search is short and can miss the lowest arrangement, and the barriers have no image lowering or band bending", "the k-mesh is shifted to leave out the zone's centre, so states at a band's very edge aren't sampled; a negative barrier means that the Fermi level lies in the band, and its size is rough", "in choosing the cells, any more or less O than a stoichiometric face has was priced at whichever end of the semiconductor's range of chemical potentials favours it least"], "caution": "Some of these results are doubtful; see the notes after them.", "electron_barrier_eV": 0.23, "hole_barrier_eV": 3.96, "hse06_band_gap_eV": 4.19, "interface_energy_J_per_m2": 2.5, "interface_energy_with_no_reservoir_J_per_m2": 2.5, "values_are": "means over the cells", "cells_without_a_result": 0, "barrier_standard_error_eV": 0.27, "barrier_standard_error_is": "from the 0.27 eV by which such a contact's cells usually scatter", "chemical_potentials_against_the_elements_eV": {"Ga": -2.61, "O": -1.74, "Mo": -0.53, "B": -0.53}, "cells": [{"contact_face": "(001)", "contact_strains_percent": [-2.5, -6.8], "area_angstrom2": 35.3, "formula": "B32Ga32Mo32O48", "electron_barrier_eV": 0.23, "hole_barrier_eV": 3.96, "interface_energy_J_per_m2": 2.5, "k_mesh": [6, 4, 1], "largest_force_eV_per_angstrom": 0.092, "relaxation_settled": true, "thickest_mixed_layer_angstrom": 0.0, "contact_atoms": 64, "contact_atoms_over_3.6_angstrom_from_the_semiconductors": 48, "structure_from_the_learned_potential": {"lattice_angstrom": [[0.0, 5.808, 0.0], [-6.077, 0.0, 0.0], [3.035, -1.48, 42.061]], "species": ["Mo", "Mo", "Mo", "Mo", "Mo", "Mo", "Mo", "Mo", "B", "B", "B", "B", "O", "O", "O", "O", "Ga", "Ga", "Ga", "Ga", "O", "O", "O", "O", "Ga", "Ga", "Ga", "Ga", "O", "O", "O", "O", "O", "O", "O", "O", "Ga", "Ga", "Ga", "Ga", "O", "O", "O", "O", "Ga", "Ga", "Ga", "Ga", "O", "O", "O", "O", "O", "O", "O", "O", "Ga", "Ga", "Ga", "Ga", "O", "O", "O", "O", "Ga", "Ga", "Ga", "Ga", "O", "O", "O", "O", "O", "O", "O", "O", "Ga", "Ga", "Ga", "Ga", "O", "O", "O", "O", "Ga", "Ga", "Ga", "Ga", "O", "O", "O", "O", "B", "B", "B", "B", "Mo", "Mo", "Mo", "Mo", "Mo", "Mo", "Mo", "Mo", "B", "B", "B", "B", "B", "B", "B", "B", "Mo", "Mo", "Mo", "Mo", "Mo", "Mo", "Mo", "Mo", "B", "B", "B", "B", "B", "B", "B", "B", "Mo", "Mo", "Mo", "Mo", "Mo", "Mo", "Mo", "Mo", "B", "B", "B", "B", "B", "B", "B", "B"], "cartesian_positions_angstrom": [[-3.036, 2.93, -15.3], [0.002, 2.93, -15.3], [0.002, 0.026, -15.284], [-3.036, 0.026, -15.284], [-4.556, 1.466, -13.278], [-1.517, 1.466, -13.278], [-1.517, 4.397, -13.277], [-4.555, 4.397, -13.277], [-3.038, 2.931, -13.082], [0.001, 2.931, -13.082], [-3.037, 0.027, -13.021], [0.001, 0.027, -13.021], [-4.557, 1.628, -10.981], [-1.519, 1.628, -10.981], [-1.518, 4.229, -10.965], [-4.557, 4.229, -10.965], [-0.001, 2.928, -10.829], [-3.039, 2.928, -10.829], [-1.516, 0.028, -10.032], [-4.555, 0.028, -10.032], [-3.036, 0.053, -9.012], [0.003, 0.053, -9.012], [-6.077, 2.905, -8.923], [-3.038, 2.905, -8.922], [-1.519, 2.927, -7.851], [-4.558, 2.927, -7.851], [-3.038, 5.75, -7.039], [0.0, 5.75, -7.039], [-4.556, 4.544, -7.016], [-1.519, 4.544, -7.016], [-4.557, 1.339, -6.908], [-1.518, 1.339, -6.908], [-3.038, 0.152, -5.073], [0.001, 0.152, -5.073], [-3.038, 2.77, -4.931], [0.0, 2.77, -4.931], [-1.519, 1.561, -4.864], [-4.557, 1.561, -4.864], [-3.038, 4.38, -4.054], [0.0, 4.38, -4.054], [-1.519, 4.423, -3.02], [-4.557, 4.423, -3.02], [-1.519, 1.426, -2.931], [-4.557, 1.426, -2.931], [0.0, 1.469, -1.897], [-3.038, 1.469, -1.897], [-1.519, 4.288, -1.087], [-4.557, 4.288, -1.087], [0.0, 3.079, -1.02], [-3.038, 3.079, -1.02], [0.0, 5.69, -0.913], [-3.038, 5.69, -0.913], [-1.519, 4.504, 0.913], [-4.557, 4.504, 0.913], [-1.519, 1.308, 1.02], [-4.557, 1.308, 1.02], [0.0, 0.099, 1.087], [-3.038, 0.099, 1.087], [-1.519, 2.918, 1.897], [-4.557, 2.918, 1.897], [0.0, 2.961, 2.931], [-3.038, 2.961, 2.931], [0.0, 5.772, 3.02], [-3.038, 5.772, 3.02], [-4.557, 0.006, 4.054], [-1.519, 0.006, 4.054], [0.0, 2.826, 4.864], [-3.038, 2.826, 4.864], [-4.557, 1.616, 4.931], [-1.519, 1.616, 4.931], [-4.557, 4.235, 5.074], [-1.519, 4.235, 5.074], [0.0, 3.047, 6.909], [-3.038, 3.047, 6.909], [-0.0, 5.651, 7.022], [-3.039, 5.65, 7.022], [-4.558, 4.445, 7.039], [-1.52, 4.445, 7.039], [-3.038, 1.462, 7.853], [0.0, 1.462, 7.853], [-4.557, 1.482, 8.924], [-1.519, 1.482, 8.924], [-4.556, 4.329, 9.014], [-1.518, 4.329, 9.014], [-6.075, 4.357, 10.034], [-3.037, 4.357, 10.034], [-1.519, 1.458, 10.829], [-4.558, 1.458, 10.829], [-3.037, 0.158, 10.965], [-6.076, 0.158, 10.965], [0.0, 2.754, 10.981], [-3.038, 2.754, 10.981], [-4.559, 4.36, 13.032], [-1.521, 4.36, 13.032], [-4.559, 1.456, 13.088], [-1.521, 1.456, 13.088], [-3.041, 5.798, 13.274], [-0.003, 5.798, 13.274], [-0.002, 2.922, 13.278], [-3.04, 2.922, 13.279], [-4.558, 4.358, 15.292], [-1.52, 4.358, 15.292], [-4.558, 1.453, 15.306], [-1.52, 1.453, 15.306], [-3.04, 5.808, 16.089], [-0.002, 5.808, 16.089], [-3.04, 2.906, 16.086], [-0.002, 2.906, 16.086], [-3.04, 1.452, 17.091], [-0.001, 1.452, 17.091], [-3.04, 4.356, 17.089], [-0.001, 4.356, 17.089], [-4.558, 5.807, 17.857], [-1.52, 5.807, 17.857], [-4.558, 2.905, 17.856], [-1.52, 2.905, 17.856], [-3.038, 1.453, 19.752], [-0.0, 1.453, 19.752], [-3.038, 4.356, 19.753], [-0.0, 4.356, 19.753], [-4.558, 5.808, 20.529], [-1.52, 5.808, 20.529], [-4.558, 2.903, 20.53], [-1.52, 2.903, 20.53], [-3.039, 5.809, 21.542], [-0.001, 5.809, 21.542], [-3.039, 2.905, 21.542], [-0.001, 2.905, 21.542], [-4.558, 1.453, 22.317], [-1.519, 1.453, 22.317], [-4.558, 4.357, 22.316], [-1.519, 4.357, 22.316], [0.0, 5.806, 24.211], [-3.038, 5.806, 24.211], [0.0, 2.905, 24.211], [-3.038, 2.905, 24.211], [-4.559, 4.355, 24.983], [-1.52, 4.355, 24.983], [-4.559, 1.451, 24.98], [-1.52, 1.451, 24.98], [-4.559, 5.804, 25.988], [-1.521, 5.804, 25.988], [-4.559, 2.904, 25.987], [-1.521, 2.904, 25.987]]}, "structure_relaxed_in_r2scan": {"lattice_angstrom": [[0.0, 5.808, 0.0], [-6.077, 0.0, 0.0], [3.039, -1.48, 41.869]], "species": ["Mo", "Mo", "Mo", "Mo", "Mo", "Mo", "Mo", "Mo", "B", "B", "B", "B", "O", "O", "O", "O", "Ga", "Ga", "Ga", "Ga", "O", "O", "O", "O", "Ga", "Ga", "Ga", "Ga", "O", "O", "O", "O", "O", "O", "O", "O", "Ga", "Ga", "Ga", "Ga", "O", "O", "O", "O", "Ga", "Ga", "Ga", "Ga", "O", "O", "O", "O", "O", "O", "O", "O", "Ga", "Ga", "Ga", "Ga", "O", "O", "O", "O", "Ga", "Ga", "Ga", "Ga", "O", "O", "O", "O", "O", "O", "O", "O", "Ga", "Ga", "Ga", "Ga", "O", "O", "O", "O", "Ga", "Ga", "Ga", "Ga", "O", "O", "O", "O", "B", "B", "B", "B", "Mo", "Mo", "Mo", "Mo", "Mo", "Mo", "Mo", "Mo", "B", "B", "B", "B", "B", "B", "B", "B", "Mo", "Mo", "Mo", "Mo", "Mo", "Mo", "Mo", "Mo", "B", "B", "B", "B", "B", "B", "B", "B", "Mo", "Mo", "Mo", "Mo", "Mo", "Mo", "Mo", "Mo", "B", "B", "B", "B", "B", "B", "B", "B"], "cartesian_positions_angstrom": [[-3.038, 2.932, -15.237], [0.0, 2.932, -15.237], [0.0, 0.028, -15.228], [-3.038, 0.028, -15.228], [-4.557, 1.467, -13.273], [-1.519, 1.467, -13.273], [-1.519, 4.397, -13.27], [-4.557, 4.397, -13.27], [-3.038, 2.932, -13.037], [0.0, 2.932, -13.037], [-3.038, 0.028, -12.971], [0.0, 0.028, -12.971], [-4.557, 1.618, -10.944], [-1.519, 1.618, -10.944], [-1.519, 4.243, -10.929], [-4.557, 4.243, -10.929], [0.0, 2.929, -10.842], [-3.038, 2.929, -10.842], [-1.519, 0.03, -10.008], [-4.557, 0.03, -10.008], [-3.038, 0.05, -8.967], [0.0, 0.05, -8.967], [-6.076, 2.908, -8.895], [-3.038, 2.909, -8.895], [-1.519, 2.93, -7.857], [-4.557, 2.93, -7.857], [-3.038, 5.743, -7.038], [0.0, 5.743, -7.038], [-4.557, 4.533, -6.96], [-1.519, 4.533, -6.96], [-4.557, 1.343, -6.869], [-1.519, 1.343, -6.869], [-3.038, 0.161, -5.036], [0.0, 0.161, -5.036], [-3.038, 2.77, -4.931], [0.0, 2.77, -4.931], [-1.519, 1.561, -4.864], [-4.557, 1.561, -4.864], [-3.038, 4.38, -4.054], [0.0, 4.38, -4.054], [-1.519, 4.423, -3.02], [-4.557, 4.423, -3.02], [-1.519, 1.426, -2.931], [-4.557, 1.426, -2.931], [0.0, 1.469, -1.897], [-3.038, 1.469, -1.897], [-1.519, 4.288, -1.087], [-4.557, 4.288, -1.087], [0.0, 3.079, -1.02], [-3.038, 3.079, -1.02], [0.0, 5.69, -0.913], [-3.038, 5.69, -0.913], [-1.519, 4.504, 0.913], [-4.557, 4.504, 0.913], [-1.519, 1.308, 1.02], [-4.557, 1.308, 1.02], [0.0, 0.099, 1.087], [-3.038, 0.099, 1.087], [-1.519, 2.918, 1.897], [-4.557, 2.918, 1.897], [0.0, 2.961, 2.931], [-3.038, 2.961, 2.931], [0.0, 5.772, 3.02], [-3.038, 5.772, 3.02], [-4.557, 0.006, 4.054], [-1.519, 0.006, 4.054], [0.0, 2.826, 4.864], [-3.038, 2.826, 4.864], [-4.557, 1.616, 4.931], [-1.519, 1.616, 4.931], [-4.557, 4.228, 5.043], [-1.519, 4.228, 5.043], [-0.0, 3.038, 6.879], [-3.038, 3.038, 6.879], [-0.0, 5.658, 6.977], [-3.038, 5.658, 6.977], [-4.558, 4.447, 7.052], [-1.519, 4.447, 7.052], [-3.038, 1.454, 7.876], [-0.0, 1.454, 7.876], [-4.557, 1.477, 8.917], [-1.519, 1.477, 8.917], [-4.557, 4.331, 8.988], [-1.519, 4.331, 8.988], [-6.076, 4.352, 10.031], [-3.038, 4.352, 10.031], [-1.519, 1.454, 10.87], [-4.557, 1.454, 10.87], [-3.038, 0.138, 10.958], [-6.076, 0.138, 10.958], [0.0, 2.767, 10.973], [-3.038, 2.767, 10.973], [-4.557, 4.356, 13.011], [-1.519, 4.356, 13.011], [-4.557, 1.452, 13.072], [-1.519, 1.452, 13.072], [-3.038, 5.796, 13.309], [0.0, 5.796, 13.309], [0.001, 2.917, 13.31], [-3.038, 2.917, 13.31], [-4.557, 4.356, 15.27], [-1.519, 4.356, 15.27], [-4.557, 1.453, 15.276], [-1.519, 1.453, 15.276], [-3.038, 5.808, 16.004], [0.0, 5.808, 16.005], [-3.038, 2.904, 16.005], [0.0, 2.904, 16.005], [-3.038, 1.452, 17.044], [0.0, 1.452, 17.044], [-3.038, 4.356, 17.046], [0.0, 4.356, 17.046], [-4.557, 5.809, 17.816], [-1.519, 5.809, 17.816], [-4.557, 2.903, 17.817], [-1.519, 2.903, 17.817], [-3.038, 1.452, 19.684], [0.0, 1.452, 19.684], [-3.038, 4.356, 19.682], [0.0, 4.356, 19.682], [-4.557, 5.81, 20.451], [-1.519, 5.81, 20.451], [-4.557, 2.903, 20.451], [-1.519, 2.903, 20.451], [-3.038, 5.81, 21.467], [0.0, 5.81, 21.467], [-3.038, 2.903, 21.467], [0.0, 2.903, 21.467], [-4.557, 1.452, 22.233], [-1.519, 1.452, 22.233], [-4.557, 4.356, 22.235], [-1.519, 4.356, 22.235], [0.0, 5.809, 24.098], [-3.038, 5.809, 24.098], [0.0, 2.904, 24.097], [-3.038, 2.904, 24.097], [-4.557, 4.356, 24.866], [-1.519, 4.356, 24.866], [-4.557, 1.452, 24.867], [-1.519, 1.452, 24.867], [-4.557, 5.808, 25.908], [-1.519, 5.808, 25.908], [-4.557, 2.905, 25.907], [-1.519, 2.905, 25.907]]}}], "notes_on_the_results": {"notes": ["at electron barriers under 0.31 eV the Fermi level is inside r²SCAN's own conduction band, whose electrons may hold the barrier up", "the valence edge is the highest level on the k-mesh, without spin–orbit coupling, so the gap and the hole barrier may be a little over this method's converged values"]}, "run_times": ["structure search with the learned potential PET-MAD (144 atoms): 896 s on 16 vCPUs (AMD EPYC).", "r²SCAN relaxation (144 atoms): 109 s on 16 vCPUs (AMD EPYC).", "r²SCAN single point (144 atoms): 788 s on 16 vCPUs (AMD EPYC)."]}